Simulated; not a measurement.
{"formula": "BaSrMg2", "space_group": "Fm-3m", "property": "Bader charges", "method": {"name": "r²SCAN, with Bader's analysis of the density", "program": "our DFT code", "known_error": "In our tests on over 100 crystals, our DFT code's and VASP's mean charges of an element differed by 0.01 e in the median, and by about 0.3 e at most, in perchlorates, where our DFT code's match a calculation with all the electrons."}, "notes": ["A Bader charge is not an oxidation state: in a salt it's usually smaller, and in an alloy it also counts how the atoms share the space.", "Our own script averages the atoms' charges, and gives any maximum of the density on a bond between two like atoms of a non-metal or metalloid to those atoms.", "Electrons between the atoms, as in an electride, count as an atom's unless the density has a maximum there."], "structure": {"cell": {"a": 8.575}, "sites": [["Ba", "4a", 0, 0, 0], ["Sr", "4b", 0.5, 0.5, 0.5], ["Mg", "8c", 0.25, 0.25, 0.25]], "relaxed_in": "r²SCAN", "starting_structure": "a calculated one from the Alexandria database"}, "values": {"mean_charges_e": {"Ba": 0.88, "Sr": 1.14, "Mg": -1.01}, "mean_basin_volumes_Å3": {"Ba": 35.6, "Sr": 26.8, "Mg": 47.6}}, "ground_state": {"method": "r²SCAN", "program": "our DFT code", "energy_above_hull_meV_per_atom": 38, "magnetic_order": "none"}, "run_times": {"this_property": ["Our DFT code, r²SCAN single point with Bader charges (4 atoms, 11×11×11 k-mesh): 8 s on 4 vCPUs (AMD EPYC)."]}}